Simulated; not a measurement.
{"formula": "Li2VP2O7", "space_group": "P-1", "property": "relaxed structure and formation energy", "method": {"name": "r²SCAN+U (U = 1 eV on V)", "program": "dft", "known_error": "On oxides and halides with a U in our tests, it missed measured formation enthalpies by 0.03 eV per atom and volumes by 1% on average. Its competing phases and elements may have used any of our builds. Put on one zero, their energies agreed within 0.13 meV per atom in nine of ten, but about one magnetic run in fifty ended in another state."}, "notes": ["A learned potential took the relaxation's first steps, and DFT finished it. No distortion of lower symmetry was looked for, except any that an order of spins or orbitals brings, so the crystal may be unstable against one.", "The hull is built from a list of measured and predicted phases of these elements, in the same method. Most of those were relaxed by a learned potential and then loosely by DFT, which in a few left the potential's cell as it was.", "The energies of the metals with a U, and of O₂, F₂ and Cl₂, each have a shift that is fitted to measured formation enthalpies.", "A label such as Li1 counts that element's sites, in the structure's order.", "The formation energy is relative to bcc Li, V's fitted energy, black P (measured enthalpies usually start from red P or else from white P, which lies higher) and O₂'s fitted energy.", "Its gap is called direct or indirect in the zone of the magnetic cell, which is twice as large as the crystal's primitive cell and folds its bands.", "In our tests on oxides, the gap in r²SCAN with a U missed measured ones by 0.5 eV on average, and was about as often too wide as too narrow.", "r²SCAN+U can choose the wrong magnetic order, or give one to a crystal that really has none."], "structure": {"cell": {"a": 4.991, "b": 6.904, "c": 8.271, "alpha": 67.71, "beta": 86.86, "gamma": 87.3}, "sites": [["Li", "2i", 0.2079, 0.1699, 0.5046], ["Li", "2i", 0.2776, 0.2077, 0.937], ["V", "2i", 0.2553, 0.7768, 0.7773], ["P", "2i", 0.2163, 0.55, 0.1978], ["P", "2i", 0.2838, 0.891, 0.3171], ["O", "2i", 0.0749, 0.4783, 0.8305], ["O", "2i", 0.1159, 0.0502, 0.176], ["O", "2i", 0.209, 0.8885, 0.4984], ["O", "2i", 0.2024, 0.6602, 0.3398], ["O", "2i", 0.3644, 0.7009, 0.0375], ["O", "2i", 0.3679, 0.3449, 0.2885], ["O", "2i", 0.4143, 0.0884, 0.7264]], "relaxed_in": "r²SCAN+U (U = 1 eV on V)", "before_relaxation": {"source": "a calculated one from the Materials Project", "space_group": "P-1", "cell": {"a": 5.04, "b": 6.97, "c": 8.416, "alpha": 67.01, "beta": 87.92, "gamma": 88.12}, "sites": [["Li", "2i", 0.2113, 0.1655, 0.4983], ["Li", "2i", 0.2711, 0.2011, 0.9396], ["V", "2i", 0.2559, 0.777, 0.7769], ["P", "2i", 0.2204, 0.5503, 0.1937], ["P", "2i", 0.2783, 0.8845, 0.3206], ["O", "2i", 0.0722, 0.4786, 0.833], ["O", "2i", 0.106, 0.0412, 0.1792], ["O", "2i", 0.1973, 0.8757, 0.5007], ["O", "2i", 0.2149, 0.6509, 0.3397], ["O", "2i", 0.3623, 0.7087, 0.0345], ["O", "2i", 0.3732, 0.3442, 0.28], ["O", "2i", 0.4206, 0.0846, 0.7189]]}}, "values": {"formation_energy_eV_per_atom": -2.534, "energy_above_hull_meV_per_atom": 36, "band_gap_eV": 3.33, "gap_is_direct": false, "least_direct_gap_eV": 3.35, "density_g_per_cm3": 3.01, "volume_Å3_per_atom": 10.96, "magnetic_order": "antiferromagnetic", "kind_of_order_is_decided_in_this_method": true, "net_moment_μB_per_formula_unit": 0.0, "dimensions_of_bonding": 3, "is_polar": false, "nearest_neighbours_Å": {"P–O": 1.52, "Li–O": 1.89, "V–O": 2.11}, "neighbours": {"Li1": "4 O at 1.89 to 2.14 Å [LiO₄, with angles of 76 to 124°; 1 more O at 2.80 Å]", "Li2": "4 O (3 at 1.97 to 2.00 and 1 at 2.25 Å) [LiO₄, with angles of 95, 102, 109 and 129°]", "V": "6 O at 2.11 to 2.25 Å [VO₆ octahedron, angles 79 to 98°]", "P1 and P2": "4 O at 1.52 to 1.62 Å", "O1, O2, O5 and O6": "1 P at 1.52 Å, 1 Li at 1.89 to 2.00 Å and 1 V at 2.11 to 2.25 Å", "O3 and O7": "1 P at 1.52 to 1.53 Å, 2 Li at 1.96 to 2.25 Å and 1 V at 2.16 to 2.21 Å", "O4": "2 P at 1.60 and 1.62 Å (130° apart)"}, "shortest_distances_of_other_pairs_Å": {"Li–V": 2.8, "Li–Li": 3.23}, "lowest_mixture_of_other_formulas": [{"formula": "LiVP2O7", "space_group": "P2_1", "share_of_atoms": 0.509, "formation_energy_eV_per_atom": -2.587, "structure_is_from": "the Materials Project"}, {"formula": "LiVPO4", "space_group": "Cmcm", "share_of_atoms": 0.259, "formation_energy_eV_per_atom": -2.549, "structure_is_from": "the Materials Project"}, {"formula": "Li3PO4", "space_group": "Pmn2_1", "share_of_atoms": 0.222, "formation_energy_eV_per_atom": -2.662, "structure_is_from": "the Materials Project"}, {"formula": "P", "share_of_atoms": 0.009}], "energy_above_that_mixture_meV_per_atom": 36}, "notes_on_the_results": {"notes": ["Through its 4 O, Li1 shares edges with 1 Li and 1 V, and corners with 1 Li (Li–O–Li 120°), 2 V and 4 P. Through its 4 O, Li2 shares corners with 1 Li (Li–O–Li 120°), 4 V and 4 P. Through its 6 O, V shares an edge with 1 Li, and corners with 6 Li and 6 P. Through its 4 O, P1 shares corners with 3 Li, 3 V and 1 P (P–O–P 130°). Through its 4 O, P2 shares corners with 5 Li, 3 V and 1 P (P–O–P 130°).", "Another structure of this formula, one from the Materials Project in space group P2_1, lies 9 meV per atom below the crystal. That structure has a formation energy of −2.543 eV per atom and 11.7 Å³ per atom, and is listed with 24 atoms in its primitive cell. On its own mesh of k-points, that structure's gap is 2.8 eV in r²SCAN+U (a full calculation may find another magnetic order, and a gap that differs by about 1 eV).", "Occupations of the d shells' natural orbitals, out of 1 for each spin, with U = 1 eV on V: V, majority 0.99 × 3, 0.12 × 2 and minority 0.11, 0.10, 0.03 × 2, 0.02."]}, "run_times": {"relaxation_and_ground_state": ["The learned potential PET-OMat, first guess at the structure, which DFT may not use (24 atoms): 13 s on 4 vCPUs (Intel Xeon).", "r²SCAN+U single point, 23 runs (spin-polarised): from 6 s (24 atoms, 24 k-points, light settings) to 77 s (48 atoms, 80 k-points) on 16 vCPUs, summing to 5.8 min.", "r²SCAN+U single point (24 atoms, 24 k-points, light settings): 26 s on 4 vCPUs (Intel Xeon).", "r²SCAN+U relaxation (24 atoms, 36 k-points, spin-polarised, 9 steps): 32 s on 16 vCPUs (Intel Xeon).", "r²SCAN+U single point with band energies, 2 runs (48 atoms, 80 k-points, spin-polarised): 2.1 min (bands at 120 k-points) and 2.9 min (bands at 22 k-points) on 16 vCPUs.", "Together these used 3.1 vCPU-hours."]}}